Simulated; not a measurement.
{"formula": "BaLaCoO4", "space_group": "P2_12_12_1", "property": "relaxed structure and formation energy", "method": {"name": "r²SCAN+U (U = 2.3 eV on Co)", "program": "dft", "known_error": "On oxides and halides with a U in our tests, it missed measured formation enthalpies by 0.03 eV per atom and volumes by 1% on average. Its competing phases and elements may have used any of our builds. Put on one zero, their energies agreed within 0.13 meV per atom in nine of ten, but about one magnetic run in fifty ended in another state."}, "notes": ["The hull is built from a list of measured and predicted phases of these elements, in the same method. Most of those were relaxed by a learned potential and then loosely by DFT, which in a few left the potential's cell as it was.", "The energies of the metals with a U, and of O₂, F₂ and Cl₂, each have a shift that is fitted to measured formation enthalpies.", "A label such as O1 counts that element's sites, in the structure's order.", "The formation energy is relative to bcc Ba, double hcp La, Co's fitted energy and O₂'s fitted energy.", "Our list of phases has no other structure of this formula, so none was compared.", "In our tests on oxides, the gap in r²SCAN with a U missed measured ones by 0.5 eV on average, and was about as often too wide as too narrow.", "r²SCAN+U can choose the wrong magnetic order, or give one to a crystal that really has none."], "caution": "Some of these results are doubtful; see the notes after them.", "values": {"formation_energy_eV_per_atom": -2.691, "energy_above_hull_meV_per_atom": 0, "band_gap_eV": 1.81, "gap_is_direct": true, "least_direct_gap_eV": 1.81, "density_g_per_cm3": 6.25, "volume_Å3_per_atom": 15.14, "magnetic_order": "antiferromagnetic", "kind_of_order_is_decided_in_this_method": true, "net_moment_μB_per_formula_unit": 0.0, "dimensions_of_bonding": 3, "is_polar": false, "nearest_neighbours_Å": {"Co–O": 1.84, "La–O": 2.36, "Ba–O": 2.64}, "neighbours": {"Ba": "11 O at 2.64 to 3.32 Å and 1 Co at 3.27 Å", "La": "8 O at 2.36 to 2.76 Å", "Co": "4 O at 1.84 to 1.91 Å [CoO₄, with angles of 94 to 143°]", "O1, O3 and O4": "1 Co at 1.84 to 1.91 Å, 2 La at 2.36 to 2.76 Å and 3 Ba at 2.75 to 3.32 Å", "O2": "1 Co at 1.85 Å, 2 La at 2.55 and 2.56 Å and 2 Ba at 2.64 and 3.22 Å"}, "shortest_distances_of_other_pairs_Å": {"La–Co": 3.22, "La–La": 3.69, "Ba–La": 3.7}, "lowest_mixture_of_other_formulas": [{"formula": "Ba6La2Co4O15", "space_group": "Cc", "share_of_atoms": 0.643, "formation_energy_eV_per_atom": -2.52, "structure_is_from": "the Materials Project"}, {"formula": "LaCoO3", "space_group": "R-3c", "share_of_atoms": 0.238, "formation_energy_eV_per_atom": -2.546, "structure_is_from": "the Materials Project"}, {"formula": "La2O3", "space_group": "P-3m1", "share_of_atoms": 0.119, "formation_energy_eV_per_atom": -3.771, "structure_is_from": "the Materials Project"}], "energy_above_that_mixture_meV_per_atom": -16}, "structure": {"cell": {"a": 5.89, "b": 7.097, "c": 10.14}, "sites": [["Ba", "4a", 0.0038, 0.0834, 0.4219], ["La", "4a", 0.0106, 0.2476, 0.7991], ["Co", "4a", 0.0083, 0.5441, 0.4169], ["O", "4a", 0.0059, 0.9032, 0.9244], ["O", "4a", 0.1777, 0.7482, 0.4735], ["O", "4a", 0.2406, 0.451, 0.3029], ["O", "4a", 0.2399, 0.9783, 0.1824]], "relaxed_in": "r²SCAN+U (U = 2.3 eV on Co)", "before_relaxation": {"source": "a guess, made by putting other elements into another crystal's structure, and relaxing or resizing it with learned potentials", "space_group": "P2_12_12_1", "cell": {"a": 5.894, "b": 7.135, "c": 10.07}, "sites": [["Ba", "4a", 0.0048, 0.0713, 0.4235], ["La", "4a", 0.0097, 0.2471, 0.8006], ["Co", "4a", 0.0159, 0.5243, 0.4161], ["O", "4a", 0.0361, 0.9053, 0.9229], ["O", "4a", 0.1847, 0.7208, 0.4787], ["O", "4a", 0.2318, 0.4619, 0.2911], ["O", "4a", 0.2408, 0.9625, 0.1769]]}}, "notes_on_the_results": {"notes": ["DFT reaches this structure both by itself and after a learned potential has taken the relaxation's first steps. No distortion of lower symmetry was looked for, except any that an order of spins or orbitals brings, so the crystal may be unstable against one.", "Through its 11 O, Ba shares faces with 2 Ba, 6 La and 2 Co, edges with 2 Ba and 2 Co, and corners with 8 Ba, 3 La and 1 Co. Through its 8 O, La shares faces with 6 Ba and 2 La, edges with 2 Co, and corners with 3 Ba, 2 La and 4 Co. Through its 4 O, Co shares faces with 2 Ba, edges with 2 Ba and 2 La, and corners with 1 Ba and 4 La.", "Occupations of the d shells' natural orbitals, out of 1 for each spin, with U = 2.3 eV on Co: Co, majority 1.00 × 2, 0.99 × 2, 0.98 and minority 0.99, 0.39, 0.25, 0.22, 0.19.", "The electrons with a U may settle in several states, and this is the lowest that a search found in this cell.", "The band gap is direct, at Γ. The valence bands are as high at the zone-boundary point k = (0.5, 0.5, 0), to within 0.01 eV. Here k is in the reciprocal axes of the conventional cell."]}, "run_times": {"relaxation_and_ground_state": ["The learned potential PET-OMat, first guess at the structure, which DFT may not use (28 atoms): 12 s on 4 vCPUs (AMD EPYC).", "r²SCAN+U single point, 11 runs (28 atoms): from 26 s (24 k-points, light settings) to 84 s (24 k-points, spin-polarised) on 4 vCPUs (Intel Xeon), summing to 10 min.", "r²SCAN+U single point, 13 runs (spin-polarised): from 15 s (28 atoms, 24 k-points, light settings) to 73 s (28 atoms, 90 k-points) on 16 vCPUs, summing to 8.0 min.", "r²SCAN+U search for the lowest filling of the orbitals, 3 runs (28 atoms, 8 k-points, spin-polarised, light settings): 70 s to 9.2 min each on 4 vCPUs (Intel Xeon), summing to 16 min.", "r²SCAN+U relaxation, 3 runs (28 atoms, spin-polarised): from 32 s (18 k-points, 5 steps) to 58 s (24 k-points, 6 steps) on 16 vCPUs (Intel Xeon), summing to 2.1 min.", "r²SCAN+U single point with band energies, 2 runs (28 atoms, 90 k-points, spin-polarised): 48 s (bands at 20 k-points) and 2.0 min (bands at 76 k-points) on 16 vCPUs.", "Together these used 5.2 vCPU-hours."]}}